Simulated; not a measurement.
{"material": "amorphous SiO₂/largely crystalline HfO₂ with an oxide layer of B", "family": "dipole layers between amorphous silica and largely crystalline hafnia", "design": {"dopant": "B", "codopant": null, "share": 50}, "added_cations_1e14_per_cm2": {"B": 7.26}, "method": "Learned potentials made this structure. NEP89 quenched the two films, and PET-MAD relaxed them, and then, with every mass set to 25 u, melted the middle of the stack at 5000 K, held it at 3200 K for 4.5 ps, cooled it to 1400 K in 9 ps and then to 100 K, and relaxed it. r²SCAN at 500 eV (PAW, Γ point, dipole correction) then relaxed it for up to 12 steps, towards 0.12 eV/Å. Atoms tagged 0 stayed where the potentials put them, and those tagged 2 moved as one body. A threshold shift is the vacuum step of a blank, which is the same stack with a layer of HfO₂, less this stack's.", "check_against_measurements": "This method missed its check: for six elements, differences between mean shifts were 0.32 V off, where 0.25 was allowed and predicting no change gives 0.44. That supports a large change's direction, and not its size. The other quantities are unchecked. No measured shift was compared for B.", "limits": "There is no silicon channel, gate metal or fixed charge, and the layer was put at the interface by hand. The potentials have no explicit long-range electrostatics. PET-MAD's energies favour large dipoles more than r²SCAN's do, so it probably exaggerates differences between layers. The slab's free faces can set its gap.", "note": "This is one small glass. Its step scatters by about 0.8 V from glass to glass, so only the mean of many is a prediction. A state's shares are as the DFT code divides it among the atoms, and another division would give other shares.", "caution": "Some of these results are doubtful; see the notes after them.", "zero_of_the_shifts": "The blank only adds HfO₂ to HfO₂, which should shift nothing, yet its vacuum step lies 0.26 ± 0.05 V from that of the stack with no layer, for an unknown cause. So the zero of these shifts is unsure by about that much, and those from the blank were mostly more negative than the measured ones. This layer's mean shift is negative from the blank and positive from the stack with no layer, so the calculation doesn't show which way it moves a threshold.", "threshold_shift_of_all_cells_V": {"mean": -0.07, "standard_error": 0.08, "cells": 127, "mean_from_the_stack_with_no_layer": 0.189}, "r2SCAN": {"vacuum_step_hafnia_less_silica_eV": -0.912, "slab_gap_eV": 4.248, "highest_filled_state_shares": {"O": 0.95, "Si": 0.0, "Hf": 0.04, "B": 0.0}, "lowest_empty_state_shares": {"O": 0.41, "Si": 0.0, "Hf": 0.59, "B": 0.0}, "threshold_shift_V": -0.676, "largest_force_left_eV_per_angstrom": 0.109, "dopants": {"B": {"effective_coordination_number": 2.85, "oxygen_bond_angstrom": 1.359, "share_of_its_oxygens_on_Si": 0.1, "share_of_its_oxygens_on_Hf": 0.86}}, "Si_O_Si_bridges": 46, "oxygens_on_one_Si": 3, "O_O_bonds": 0}, "structure_from_the_learned_potentials": {"cell_angstrom": [10.5, 10.5, 29.0], "elements": "O Si O O Si O O O O O O O Si Si O O Si Si O O Si O O O O O O Si Si O Si Si O Si Si Si O Si O O O Si Si O O O O O Si Si O O Si Si O O O O O O Si O O O O Si O O O O Si O O O O Hf O O Hf O O O O O O O Hf O O O O O O Hf O O O O Hf O O O Hf Hf O O Hf Hf O O O O O O O O Hf O Hf O Hf Hf O Hf O Hf O Hf O Hf Hf O Hf O O Hf O Hf Hf O O Hf O Hf B O O O O B O B O O B O B B O O O O B B", "tags": "11101010001001110000010010011111101100010101111100010010000101001011001012222211221111222121212211221211112221111112122212222121211121212221121111111111111111111111", "positions_angstrom": [[5.7, 2.67, 16.832], [2.167, 7.77, 12.06], [9.915, 2.065, 11.366], [10.174, 3.996, 5.401], [6.024, 1.64, 11.992], [6.128, 1.006, 5.878], [5.7, 1.701, 10.377], [4.032, 7.667, 8.502], [0.287, 7.834, 7.716], [8.171, 8.088, 8.066], [5.012, 0.435, 12.539], [9.475, 1.37, 5.792], [5.433, 10.312, 6.773], [3.858, 4.565, 9.641], [9.906, 8.327, 10.007], [9.508, 10.133, 11.698], [9.619, 8.668, 8.466], [2.504, 10.096, 7.034], [2.319, 4.42, 5.779], [2.261, 8.677, 6.232], [0.765, 8.012, 6.172], [7.013, 7.092, 10.167], [1.303, 0.606, 6.661], [10.314, 9.224, 5.561], [8.519, 7.709, 12.204], [5.412, 8.695, 6.455], [7.575, 3.194, 5.702], [2.147, 4.657, 12.162], [4.701, 9.401, 12.048], [5.213, 5.043, 10.117], [7.007, 7.21, 11.784], [8.756, 0.955, 11.211], [10.351, 4.19, 9.926], [4.936, 7.294, 7.198], [7.256, 4.325, 12.809], [9.926, 3.67, 11.377], [6.409, 2.52, 8.005], [6.594, 1.3, 9.066], [6.242, 6.45, 7.645], [2.615, 4.317, 10.627], [8.523, 5.543, 8.624], [9.753, 8.561, 11.598], [10.264, 0.127, 6.445], [8.079, 1.009, 9.709], [0.584, 4.267, 12.347], [3.303, 8.777, 12.752], [6.68, 5.83, 12.58], [5.926, 8.356, 12.263], [9.132, 2.937, 6.109], [0.816, 5.0, 6.033], [6.099, 10.469, 8.256], [2.357, 7.853, 10.452], [6.217, 2.586, 6.38], [9.75, 4.507, 8.498], [2.389, 6.224, 12.502], [9.269, 3.171, 7.713], [0.504, 5.069, 7.631], [4.152, 6.164, 6.321], [0.719, 6.55, 5.468], [4.385, 9.471, 10.456], [3.755, 4.588, 6.552], [3.009, 3.738, 13.18], [2.544, 9.824, 8.626], [3.454, 4.271, 8.115], [0.638, 8.2, 12.383], [7.463, 6.754, 8.638], [6.083, 3.174, 12.587], [7.53, 1.11, 12.24], [3.888, 0.28, 6.632], [4.923, 3.544, 6.053], [3.332, 8.717, 9.499], [9.679, 10.195, 7.908], [3.566, 0.649, 19.767], [2.674, 2.408, 21.579], [10.448, 2.399, 21.774], [4.078, 7.649, 22.07], [2.706, 0.651, 23.53], [7.957, 0.651, 23.531], [2.08, 5.944, 19.501], [4.31, 5.784, 15.353], [10.442, 5.896, 21.779], [7.952, 4.15, 23.545], [7.296, 7.586, 15.662], [0.432, 6.222, 17.921], [4.138, 4.449, 19.946], [4.334, 8.111, 15.919], [9.324, 4.146, 22.07], [2.702, 4.148, 23.54], [0.267, 0.644, 23.589], [7.218, 4.142, 19.442], [2.665, 5.894, 21.582], [6.16, 1.334, 14.92], [7.915, 5.894, 21.584], [5.952, 8.153, 17.315], [7.924, 2.41, 21.584], [10.448, 9.394, 21.771], [1.257, 4.157, 19.754], [3.548, 0.432, 16.324], [1.415, 2.399, 23.162], [7.954, 7.647, 23.535], [9.799, 7.754, 16.101], [5.513, 7.654, 23.599], [5.889, 5.52, 19.675], [9.671, 0.99, 16.073], [2.414, 4.02, 15.527], [1.212, 7.828, 19.756], [4.078, 4.15, 22.069], [6.666, 2.402, 23.167], [5.194, 9.398, 21.778], [6.299, 1.16, 19.128], [0.961, 1.164, 19.064], [10.066, 4.892, 15.311], [9.067, 7.665, 19.877], [9.996, 10.193, 17.955], [6.584, 7.475, 19.515], [0.263, 7.647, 23.594], [7.835, 2.234, 19.265], [5.518, 0.65, 23.592], [9.33, 7.645, 22.067], [5.51, 4.15, 23.598], [4.736, 0.89, 17.933], [4.083, 0.652, 22.066], [2.702, 7.647, 23.537], [6.662, 5.899, 23.17], [5.199, 2.403, 21.777], [2.309, 2.517, 19.524], [5.191, 5.902, 21.783], [10.318, 8.144, 18.242], [2.672, 9.397, 21.581], [4.284, 4.399, 16.864], [2.41, 9.492, 15.859], [8.125, 0.034, 15.348], [1.414, 9.394, 23.162], [9.269, 0.831, 19.939], [7.924, 9.397, 21.582], [1.174, 5.626, 16.166], [0.26, 4.146, 23.596], [9.334, 0.646, 22.064], [6.664, 9.399, 23.164], [0.804, 10.499, 15.428], [1.83, 8.932, 17.66], [1.41, 5.894, 23.166], [2.754, 5.454, 17.646], [2.889, 9.122, 19.443], [9.25, 3.891, 14.83], [8.904, 2.07, 17.621], [4.608, 9.288, 18.338], [6.178, 10.176, 16.645], [2.285, 7.167, 15.341], [6.839, 0.322, 15.634], [9.642, 2.597, 14.936], [7.866, 7.856, 19.242], [8.012, 4.209, 14.246], [4.483, 3.132, 14.943], [8.54, 7.686, 15.871], [3.77, 7.387, 19.936], [10.222, 0.607, 18.964], [3.232, 3.62, 14.505], [8.016, 8.362, 17.979], [5.492, 5.888, 17.735], [3.49, 2.68, 17.959], [8.433, 4.162, 11.692], [3.702, 6.967, 15.501], [5.472, 2.322, 15.529]]}, "structure_after_r2SCAN": {"cell_angstrom": [10.5, 10.5, 29.0], "elements": "O Si O O Si O O O O O O O Si Si O O Si Si O O Si O O O O O O Si Si O Si Si O Si Si Si O Si O O O Si Si O O O O O Si Si O O Si Si O O O O O O Si O O O O Si O O O O Si O O O O Hf O O Hf O O O O O O O Hf O O O O O O Hf O O O O Hf O O O Hf Hf O O Hf Hf O O O O O O O O Hf O Hf O Hf Hf O Hf O Hf O Hf O Hf Hf O Hf O O Hf O Hf Hf O O Hf O Hf B O O O O B O B O O B O B B O O O O B B", "tags": "11101010001001110000010010011111101100010101111100010010000101001011001012222211221111222121212211221211112221111112122212222121211121212221121111111111111111111111", "positions_angstrom": [[5.365, 2.842, 16.892], [2.114, 7.806, 12.036], [9.845, 2.095, 11.437], [10.174, 3.996, 5.401], [5.933, 1.664, 11.968], [6.128, 1.006, 5.878], [5.658, 1.681, 10.349], [4.032, 7.667, 8.502], [0.287, 7.834, 7.716], [8.171, 8.088, 8.066], [4.943, 0.452, 12.516], [9.475, 1.37, 5.792], [5.433, 10.312, 6.773], [3.823, 4.563, 9.649], [9.886, 8.367, 10.016], [9.399, 10.14, 11.74], [9.619, 8.668, 8.466], [2.504, 10.096, 7.034], [2.319, 4.42, 5.779], [2.261, 8.677, 6.232], [0.765, 8.012, 6.172], [6.969, 7.108, 10.146], [1.303, 0.606, 6.661], [10.314, 9.224, 5.561], [8.477, 7.686, 12.186], [5.412, 8.695, 6.455], [7.575, 3.194, 5.702], [2.028, 4.721, 12.124], [4.654, 9.416, 12.035], [5.203, 4.945, 10.132], [6.95, 7.239, 11.761], [8.69, 0.984, 11.257], [10.277, 4.162, 9.942], [4.936, 7.294, 7.198], [7.079, 4.358, 12.766], [9.818, 3.701, 11.401], [6.409, 2.52, 8.005], [6.594, 1.3, 9.066], [6.242, 6.45, 7.645], [2.54, 4.397, 10.599], [8.523, 5.543, 8.624], [9.694, 8.581, 11.604], [10.264, 0.127, 6.445], [8.064, 1.022, 9.735], [0.459, 4.378, 12.326], [3.257, 8.793, 12.715], [6.545, 5.871, 12.522], [5.91, 8.413, 12.241], [9.132, 2.937, 6.109], [0.816, 5.0, 6.033], [6.099, 10.469, 8.256], [2.31, 7.865, 10.429], [6.217, 2.586, 6.38], [9.75, 4.507, 8.498], [2.317, 6.268, 12.488], [9.269, 3.171, 7.713], [0.504, 5.069, 7.631], [4.152, 6.164, 6.321], [0.719, 6.55, 5.468], [4.367, 9.465, 10.442], [3.755, 4.588, 6.552], [2.842, 3.77, 13.137], [2.544, 9.824, 8.626], [3.454, 4.271, 8.115], [0.591, 8.245, 12.376], [7.463, 6.754, 8.638], [5.92, 3.201, 12.535], [7.446, 1.18, 12.255], [3.888, 0.28, 6.632], [4.923, 3.544, 6.053], [3.316, 8.709, 9.494], [9.679, 10.195, 7.908], [3.074, 0.821, 19.733], [2.148, 2.583, 21.551], [9.922, 2.574, 21.746], [3.552, 7.824, 22.041], [2.18, 0.826, 23.502], [7.432, 0.826, 23.503], [1.632, 6.11, 19.453], [3.92, 5.953, 15.348], [9.916, 6.071, 21.75], [7.426, 4.325, 23.517], [6.837, 7.761, 15.632], [0.047, 6.415, 17.844], [3.65, 4.644, 19.91], [3.939, 8.288, 15.884], [8.799, 4.321, 22.042], [2.176, 4.323, 23.512], [-0.258, 0.819, 23.561], [6.717, 4.311, 19.435], [2.14, 6.068, 21.554], [5.824, 1.505, 14.966], [7.39, 6.069, 21.556], [5.51, 8.32, 17.308], [7.399, 2.585, 21.556], [9.923, 9.569, 21.742], [0.805, 4.332, 19.697], [3.151, 0.597, 16.284], [0.89, 2.574, 23.134], [7.429, 7.822, 23.507], [9.339, 7.953, 16.059], [4.988, 7.829, 23.571], [5.428, 5.722, 19.696], [9.297, 1.098, 16.082], [2.079, 4.167, 15.427], [0.751, 8.0, 19.726], [3.552, 4.325, 22.041], [6.141, 2.577, 23.138], [4.669, 9.574, 21.75], [5.836, 1.283, 19.147], [0.458, 1.413, 19.018], [9.734, 5.027, 15.286], [8.618, 7.823, 19.856], [9.568, 10.354, 17.955], [6.141, 7.665, 19.508], [-0.262, 7.822, 23.566], [7.34, 2.404, 19.217], [4.992, 0.825, 23.564], [8.804, 7.82, 22.038], [4.985, 4.325, 23.57], [4.291, 1.05, 17.923], [3.558, 0.827, 22.038], [2.177, 7.822, 23.509], [6.136, 6.074, 23.142], [4.673, 2.578, 21.748], [1.859, 2.696, 19.481], [4.666, 6.077, 21.755], [9.874, 8.302, 18.202], [2.147, 9.572, 21.553], [3.915, 4.561, 16.868], [2.02, 9.641, 15.852], [7.742, 0.155, 15.368], [0.889, 9.569, 23.134], [8.776, 1.012, 19.91], [7.399, 9.572, 21.554], [0.836, 5.778, 16.118], [-0.265, 4.321, 23.568], [8.809, 0.821, 22.036], [6.139, 9.574, 23.136], [0.402, 10.599, 15.401], [1.402, 9.098, 17.635], [0.885, 6.069, 23.138], [2.334, 5.577, 17.599], [2.43, 9.288, 19.418], [8.954, 3.988, 14.84], [8.463, 2.193, 17.605], [4.152, 9.449, 18.32], [5.773, 10.336, 16.662], [1.903, 7.34, 15.286], [6.463, 0.466, 15.664], [9.375, 2.709, 14.96], [7.426, 8.019, 19.216], [7.715, 4.259, 14.251], [4.206, 3.33, 14.991], [8.079, 7.89, 15.84], [3.306, 7.546, 19.905], [9.733, 0.823, 18.933], [2.965, 3.752, 14.48], [7.584, 8.504, 17.947], [5.051, 6.081, 17.746], [3.072, 2.846, 17.924], [8.318, 4.174, 11.714], [3.321, 7.139, 15.462], [5.17, 2.506, 15.584]]}, "notes_on_the_results": {"known_limit": "The melt's height was fixed by an assumed volume for each oxide, mostly near its crystal's, so the added thickness largely repeats that input, and says little about which volumes suit a glass. Also, the blank's own HfO₂ opens about two Si–O–Si bridges a cell, and leaves about four more oxygens on one Si, so a gain in bridges against the blank needn't mean that a layer makes any. "}, "run_times": ["melt and quench of 2 cells with the learned potential PET-MAD, 64 runs (164 atoms): 2,351 to 4,803 s each on 4 vCPUs (AMD EPYC, Intel Xeon).", "r²SCAN relaxation, 128 runs (164 atoms): 96 to 655 s each on 16 vCPUs (AMD EPYC, Intel Xeon).", "HSE06 single point, 4 runs (164 atoms): 414 to 902 s each on 16 vCPUs (AMD EPYC, Intel Xeon)."]}